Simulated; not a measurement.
{"formula": "CsRbCeF6", "space_group": "P-31c", "property": "orbital make-up of the electronic states", "method": {"name": "r²SCAN, with Löwdin's projections of the states", "program": "our DFT code", "known_error": "In our tests on 61 crystals, our DFT code and VASP agreed within 0.05 eV on a centre and 1 point on a share nine times in ten, but another choice of orbitals often changes a share by 10 to 60% of itself, and typically moves a centre by 0.1 eV, or by 0.3 for an early metal's d and 0.7 for a metal's p."}, "notes": ["Our DFT code projects the states on free atoms' orbitals, made orthogonal by Löwdin's method, and our own script averages over energy, so counts and shares are approximate.", "A shell's centre is the mean energy of the middle 80% of its filled states, over all its element's atoms, and its marks are the means around their 10% and 90% points. Its count includes its share of the bonds, so a formally empty shell has one too.", "What a shell has below the lowest energy that is counted, as in the 2s bands of N, O and F, is left out, so its count can be short.", "Energies are from the valence-band top, and states are counted down to −12 eV, or −17 for Cs 5p and Rb 4p. A shell may have gaps between its marks, so its centre is a mean and needn't be a level. Weight in a distant band can pull a mark far out, and the centre too.", "The shares of the highest filled and the lowest empty state are means over any states that are degenerate with them. Those within 0.3 eV can differ, since a flatter band nearby can outweigh that state.", "The rest of the states lies in shells that aren't named, such as most elements' outer s, or in no orbital, as between the atoms. Most metals' empty p shells aren't projected on, so their neighbours' counts and shares take in part of that weight.", "The empty d shell of Cs isn't projected on, so the other atoms' shares take in part of that weight.", "The d shell of Ce is wide enough to take in part of the neighbours' states, so its weight in the filled states can be too high.", "These states are calculated without spin–orbit coupling, which would split Ce 4f, Cs 5p and Rb 4p.", "The remaining notes are on the crystal's structure and ground state.", "The gap of a halide in r²SCAN is typically 25 to 35% too narrow, by our tests."], "values": {"filled_shells": {"Cs 5p": {"electrons_per_atom": 6.0, "centre_eV": -4.07, "lower_mark_eV": -4.1, "upper_mark_eV": -3.2}, "Rb 4p": {"electrons_per_atom": 6.0, "centre_eV": -6.58, "lower_mark_eV": -6.6, "upper_mark_eV": -6.5}, "Ce 5d": {"electrons_per_atom": 1.2, "centre_eV": -1.54, "lower_mark_eV": -2.1, "upper_mark_eV": -1.3}, "Ce 4f": {"electrons_per_atom": 0.8, "centre_eV": -0.64, "lower_mark_eV": -0.9, "upper_mark_eV": -0.1}, "F 2p": {"electrons_per_atom": 5.5, "centre_eV": -0.79, "lower_mark_eV": -1.7, "upper_mark_eV": -0.2}}, "shares_within_0.3_eV_of_the_valence_band_top_percent": {"F 2p": 90, "Ce 4f": 3, "the rest": 7}, "shares_within_0.3_eV_of_the_conduction_band_bottom_percent": {"Ce 4f": 97, "F 2p": 2}, "shares_of_the_highest_filled_state_percent": {"F 2p": 86, "Ce 4f": 4, "the rest": 10}, "shares_of_the_lowest_empty_state_percent": {"Ce 4f": 100}}, "structure": {"cell": {"a": 6.956, "c": 10.594}, "sites": [["Cs", "2b", 0, 0, 0], ["Rb", "2c", "1/3", "2/3", 0.25], ["Ce", "2d", "2/3", "1/3", 0.25], ["F", "12i", 0.0674, 0.4065, 0.6404]], "relaxed_in": "r²SCAN", "starting_structure": "a calculated one from the Alexandria database"}, "ground_state": {"method": "r²SCAN", "program": "our DFT code", "energy_above_hull_meV_per_atom": 58, "magnetic_order": "none"}, "notes_on_the_results": {"notes": ["The highest energy at which Cs 5p holds most of the states is −4.00 eV, and the next band begins 2.00 eV above that. The highest energy at which Rb 4p holds most of the states is −6.55 eV, and the next band begins 2.35 eV above that."]}, "run_times": {"this_property": ["Our DFT code, r²SCAN single point with density of states (18 atoms, 48 k-points, 486-point k-mesh for the density of states): 15 s on 16 vCPUs (AMD EPYC)."]}}